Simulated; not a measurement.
{"formula": "SnMoF6", "space_group": "P-1", "property": "refractive index and optical absorption", "method": {"name": "r²SCAN+U by independent particles, moved to HSE06's gap, without excitons, local fields, phonons or spin–orbit coupling", "program": "dft", "known_error": "We have no test on magnets, and in our tests on 54 other crystals with direct gaps over 1.2 eV, it missed the refractive index measured below the gap by 3% on average."}, "notes": ["In a magnet one shift for all transitions is crude, and those within an ion's own shell, which colour many such crystals, are missing.", "Spin–orbit coupling, which is left out, may change the gap and this spectrum.", "The onsets share the error of HSE06's gap. In our one test on a magnet of a 4d or 5d metal HSE06's gap was about 2 eV wider than the measured one, and in 44 magnetic insulators of 3d metals it missed by 0.7 eV on average.", "The remaining notes are on the crystal's structure and ground state.", "The gap in r²SCAN+U may be too narrow, but a U on Mo or W can also open a gap in a crystal that is really a metal.", "r²SCAN+U can choose the wrong magnetic order, or give one to a crystal that really has none."], "caution": "The crystal's structure or ground state is in some doubt; see the notes after the results.", "values": {"refractive_index_at_long_wavelengths": 1.74, "electronic_permittivity": 3.02, "refractive_index_at_589_nm": 1.82, "refractive_index_at_589_nm_by_polarisation": {"nearly perpendicular to the bc plane": 1.75, "at 46° from c": 1.79, "at 44° from b": 1.92}, "birefringence_at_long_wavelengths": 0.076, "birefringence_at_589_nm": 0.171, "abbe_number": null, "onset_of_direct_absorption_at_1_per_μm_eV": 2.27, "onset_above_band_gap_eV": 0.08, "onset_of_direct_absorption_at_10_per_μm_eV": 4.48, "direct_absorption_at_589_nm_per_μm": 0, "efficiency_of_an_ideal_solar_cell_0.5_μm_thick_by_direct_absorption_percent": 12.6}, "structure": {"cell": {"a": 5.117, "b": 5.573, "c": 5.924, "alpha": 91.44, "beta": 66.5, "gamma": 61.54}, "sites": [["Sn", "1a", 0, 0, 0], ["Mo", "1g", 0, 0.5, 0.5], ["F", "2i", 0.1708, 0.5681, 0.719], ["F", "2i", 0.1432, 0.7147, 0.2824], ["F", "2i", 0.4405, 0.1405, 0.2678]], "relaxed_in": "r²SCAN+U (U = 2.7 eV on Mo)", "starting_structure": "a calculated one from the Open Quantum Materials Database"}, "ground_state": {"method": "r²SCAN+U", "program": "dft", "energy_above_hull_meV_per_atom": 137, "magnetic_order": "antiferromagnetic", "kind_of_order_is_decided_in_this_method": false}, "notes_on_the_results": {"notes": ["Every transition is moved up by 0.42 eV, which makes the least direct gap 2.19 eV, as in HSE06. That is also its band gap.", "The transition across r²SCAN+U's least direct gap is forbidden or nearly so: its Kane energy 2|p|²/m is under 0.01 eV. No transition at that point up to 3.0 eV higher has a mean Kane energy of 1 eV.", "Some polarisation reaches 1 per μm at 2.23 eV, and at 4.37 eV all of them do, a spread of 2.14 eV. The first polarisation lies at 36° from b and the last at 48° from a, 82° apart. In between, the strongest absorption falls back to 0.18 per μm, at 3.80 eV.", "Up to 9 eV, the mean ε₂, smoothed by 0.1 eV, has 5 peaks, of which the lowest in energy and the most prominent are 0.28 at 2.4 eV, 0.50 at 3.1 eV, 4.0 at 6.2 eV and 2.3 at 8.4 eV.", "The mean index doesn't rise from 656 nm to 486, where it is 1.79 and 1.77, so it has no Abbe number.", "Sunlight (AM1.5G) offers 10.8 mA/cm² above the band gap of 2.19 eV, of which a film 500 nm thick on a mirror, with no reflection at its front, absorbs 7.3. With only the radiative loss of a perfect absorber with that gap, a film's efficiency would be 12.6%.", "The remaining notes are on the crystal's structure and ground state.", "The magnetic order is undecided, since the lowest states are too close to rank with confidence.", "The gap depends on the order: in r²SCAN+U and on the same k-points, another state, with a net moment of 2.0 μB per formula unit, has a gap that is 0.28 eV narrower."]}, "run_times": {"this_property": ["HSE06 single point with band energies, 2 runs (16 atoms, 32 k-points, bands at 5 k-points, spin-polarised): 56 to 59 s each on 16 vCPUs (AMD EPYC).", "PBEsol+U single point, 2 runs (16 atoms, 12 k-points, spin-polarised): 7 to 8 s each on 4 vCPUs (AMD EPYC).", "PBEsol+U search for the lowest filling of the orbitals (16 atoms, 12 k-points, spin-polarised, light settings): 39 s on 4 vCPUs (AMD EPYC).", "r²SCAN+U single point with independent-particle optics (16 atoms, 160 k-points, 80-point k-mesh for the optics, 134 bands, k·p interpolation between the k-points, spin-polarised): 67 s on 16 vCPUs (AMD EPYC).", "r²SCAN+U single point with independent-particle optics (16 atoms, 160 k-points, 1 k-point for the optics, 35 empty bands, spin-polarised): 40 s on 16 vCPUs (AMD EPYC).", "Together these used 63 vCPU-minutes."]}}